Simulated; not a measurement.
{"formula": "SrF2", "space_group": "Fm-3m", "property": "refractive index and optical absorption", "method": {"name": "r²SCAN by independent particles, moved to HSE06's gap, without excitons, local fields, phonons or spin–orbit coupling", "program": "dft", "known_error": "In our tests on 54 crystals with direct gaps over 1.2 eV, it missed the refractive index measured below the gap by 3% on average, while Abbe numbers were about a quarter too high, and absorption near the edge was often only half the measured."}, "notes": ["The onsets rest on HSE06's gap, which is too narrow in such halides, and leave out excitons, which lower a real edge and so take back part of that error. In our tests on five, that gap lay from 1.5 eV under the measured edge of absorption to 0.3 above it.", "The remaining notes are on the crystal's structure and ground state.", "The gap of a halide in r²SCAN is typically 25 to 35% too narrow, by our tests."], "values": {"refractive_index_at_long_wavelengths": 1.46, "electronic_permittivity": 2.13, "refractive_index_at_589_nm": 1.46, "abbe_number": 110, "onset_of_direct_absorption_at_1_per_μm_eV": 9.12, "onset_above_band_gap_eV": 0.1, "onset_of_direct_absorption_at_10_per_μm_eV": 9.66, "direct_absorption_at_589_nm_per_μm": 0, "efficiency_of_an_ideal_solar_cell_0.5_μm_thick_by_direct_absorption_percent": 0.0}, "measured": ["The measured electronic permittivity is 2.07, on a single crystal (quoted by Rodnyi, Physics of the Solid State, 2024).", "The measured refractive index is 1.435, on a powder (Swanson et al., NBS Circular 539, 1955).", "An index that is measured with visible or near-infrared light lies above its long-wavelength limit, and the more so the nearer the light is to the gap.", "Measured: electronic permittivity 2.07 (fluorite, 80 K).", "Measured: refractive index 1.442 (at 589 nm, 298 K).", "Measured: refractive index 1.44 (nominal over transparency range).", "Measured: refractive index 1.442 (C1, at 589 nm)."], "structure": {"cell": {"a": 5.791}, "sites": [["Sr", "4a", 0, 0, 0], ["F", "8c", 0.25, 0.25, 0.25]], "relaxed_in": "r²SCAN", "starting_structure": "a calculated one from the Materials Project"}, "ground_state": {"method": "r²SCAN", "program": "dft", "energy_above_hull_meV_per_atom": 0, "magnetic_order": "none"}, "notes_on_the_results": {"notes": ["Every transition is moved up by 1.42 eV, which makes the least direct gap 9.12 eV, as in HSE06. The band gap in HSE06 is 9.02 eV, and without phonons nothing is absorbed between the two.", "The transition across r²SCAN's least direct gap, at Γ, is allowed: its Kane energy 2|p|²/m is 6.95 eV, as a mean over polarisations. That is summed over the 3 transitions within about 0.03 eV of the lowest.", "Up to 16 eV, the mean ε₂, smoothed, has 5 peaks, of which the lowest in energy and the most prominent are 1.3 at 11.4 eV, 2.1 at 12.2 eV, 3.9 at 13.2 eV and 2.8 at 15.3 eV.", "The remaining notes are on the crystal's structure and ground state.", "The crystal's relaxation began in space group Pnma with 12 atoms in the primitive cell, and ended within 0.03 Å of the higher symmetry of space group Fm-3m."]}, "run_times": {"this_property": ["HSE06 single point with band energies (3 atoms, 5×5×5 k-mesh, bands at 4 k-points): 6 s on 16 vCPUs (AMD EPYC).", "r²SCAN single point with independent-particle optics, 2 runs (3 atoms, 7×7×7 k-mesh): 2 s (1 k-point for the optics, 14 empty bands) and 5 s (18 empty bands) on 4 vCPUs (AMD EPYC).", "Together these used 2.1 vCPU-minutes."]}}